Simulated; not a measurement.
{"formula": "FeRh", "space_group": "Pm-3m", "property": "dilute substitutional solute", "of": {"solute": "Se"}, "method": {"name": "r²SCAN supercell, relaxed in a fixed cell and corrected for its strain", "program": "dft", "known_error": "In pure non-magnetic metals, plain r²SCAN missed 22 measured heats of solution by 0.13 eV on average and up to 0.5, 32 changes of volume by 0.6 Å³ and up to 3.8, with transition metals' the worst, and 18 bindings with a vacancy by 0.07 eV and up to 0.2, and all three heats at saturation were 0.3 to 0.7 eV too high; no compound was checked; no magnet was checked in this functional."}, "notes": ["One atom of Se took the place of one of Fe or Rh in a ferromagnetic supercell of 64 atoms that repeats every 10.4 Å, and the atoms were relaxed in the fixed cell. Each of two unlike sites was calculated.", "The remaining notes are on the crystal's structure and ground state.", "r²SCAN can give a metal moments that are too large, or that the real one lacks, and can choose the wrong order."], "caution": "The crystal's structure or ground state is in some doubt; see the notes after the results.", "values": {"replaces": "Fe", "heat_of_solution_from_its_element_eV": 0.83, "chemical_potential_of_the_replaced_atom_for_that_heat_from_its_element_eV": -0.46, "heat_of_solution_at_saturation_eV": 1.69, "change_of_volume_Å3_per_solute_atom": 2.7}, "structure": {"cell": {"a": 2.992}, "sites": [["Fe", "1a", 0, 0, 0], ["Rh", "1b", 0.5, 0.5, 0.5]], "relaxed_in": "r²SCAN", "starting_structure": "a measured one from the Crystallography Open Database"}, "ground_state": {"method": "r²SCAN", "program": "dft", "energy_above_hull_meV_per_atom": 0, "magnetic_order": "ferromagnetic"}, "notes_on_the_results": {"notes": ["Its heat of solution on Fe is 0.83 eV, counted from trigonal Se (space group P3_121). That is for the growth of the host that favours the solute most, with a chemical potential, counted from the element at 0 K, of −0.46 eV for Fe, in equilibrium with solid FeRh₇ from Alexandria. The heat would be 1.92 eV on Rh, in the growth that favours each. So those differences needn't be site preferences. The Se prefers the site of Fe to that of Rh by 1.39 eV where the host is grown poorest in Fe, and the site of Fe to that of Rh by 0.78 eV where it is poorest in Rh. At saturation the heat on Fe is 1.69 eV, with chemical potentials, counted from the elements at 0 K, of −0.86 eV for Se and −0.46 eV for Fe, in equilibrium with solid FeRh₇ from Alexandria and solid Rh₃Se₄ (structure by analogy). That heat depends on how stable solid FeRh₇ and solid Rh₃Se₄ really are, for which only a predicted structure was used. The higher the heat at saturation, the less dissolves.", "With the Se on Fe, relaxing moves the nearest atoms: 8 Rh by 0.02 Å inwards; 6 Fe by 0.10 Å outwards. The Se stays on the site, and as nearest neighbours has 8 Rh at 2.57 Å and 6 Fe at 3.09 Å. By the cell's stress and the host's bulk modulus, each atom of Se would swell the crystal by 2.7 Å³, or 20% of a mean atom's volume. The Se has next to no moment. It changes the crystal's net moment by −4.53 μB.", "On Rh the Se would change the volume by +2.5 Å³, and has 8 Fe at 2.57 Å and 6 Rh at 3.08 Å.", "No site between the atoms was calculated. Each cell was relaxed again after the Se had been pushed 0.3 Å off its place, so that no symmetry could hold it. That gained no more than 0.02 eV. A lower form may still have been missed. Zero-point motion and the entropy of vibrations are left out.", "The remaining notes are on the crystal's structure and ground state.", "The ground state leaves out spin–orbit coupling, which is strong on Rh, and can change or remove the moments, and with them the order and any gap."]}, "run_times": {"this_property": ["Choice of a supercell: 3 s on 16 vCPUs (AMD EPYC).", "r²SCAN single point, 3 runs (2 atoms, 6,912 k-points, spin-polarised): 6 to 14 s each on 4 vCPUs (Intel Xeon), summing to 29 s.", "r²SCAN single point, 2 runs (64 atoms, 6×6×6 k-mesh, spin-polarised): 1.9 to 2.6 min each on 16 vCPUs (Intel Xeon).", "r²SCAN relaxation in a fixed cell, 6 runs (64 atoms, 3×3×3 k-mesh, spin-polarised): from 32 s (5 steps) to 7.3 min (7 steps) on 16 vCPUs, summing to 17 min.", "Together these used 5.8 vCPU-hours.", "Its runs, timed or not, include those on the perfect crystal, but not any shared ones behind its elements' energies and its competing phases."]}}